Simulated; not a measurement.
{"formula": "Mn2FeIr9", "space_group": "P4/mmm", "property": "electric field gradients and quadrupole couplings", "method": {"name": "r²SCAN", "program": "dft", "known_error": "These runs use the DFT code's usual PAW data, as the ground state did."}, "notes": ["The gradients are for atoms at rest. Vzz is the tensor's principal value of largest size. A coupling is the size of eQVzz/h, for the isotope's tabulated quadrupole moment Q (Stone, IAEA, INDC(NDS)-0833, 2021). A site's number counts its element's sites in the structure's order.", "Spin–orbit coupling is left out, which can move the gradients at and beside Ir. In our tests it moved some heavy elements' by next to nothing, and Bi's in Bi₂Se₃ by over half.", "The gradients are those of the magnetic state, whose order, uneven filling of the orbitals or slight distortion can give a site a gradient or an asymmetry that the structure's symmetry forbids. Where it makes a site's atoms differ, the largest is given. An NQR line leaves out the hyperfine field of that order, which would split it.", "The remaining notes are on the crystal's structure and ground state.", "r²SCAN puts the magnetic metals Cr, Fe and Co too low in energy beside many of their compounds, so one that has been made can seem unstable, most of all where that element is among its competing phases.", "r²SCAN can give a metal moments that are too large, or that the real one lacks, and can choose the wrong order."], "caution": "Some of these results are doubtful; see the notes after them.", "structure": {"cell": {"a": 3.814, "c": 11.454}, "sites": [["Mn", "2g", 0, 0, 0.3322], ["Fe", "1a", 0, 0, 0], ["Ir", "1c", 0.5, 0.5, 0], ["Ir", "2e", 0, 0.5, 0.5], ["Ir", "2h", 0.5, 0.5, 0.3332], ["Ir", "4i", 0, 0.5, 0.1654]], "relaxed_in": "r²SCAN", "starting_structure": "a calculated one from the Alexandria database"}, "values": {"sites": {"Mn": {"Vzz_1e21_V_per_m2": -1.32, "asymmetry": 0.0, "isotope": "55Mn", "quadrupole_coupling_size_MHz": 10.6, "highest_NQR_line_MHz": 3.17}, "Fe": {"Vzz_1e21_V_per_m2": -0.91, "asymmetry": 0.0}, "Ir1": {"Vzz_1e21_V_per_m2": -6.24, "asymmetry": 0.0, "Vzz_axis": "along c", "isotope": "191Ir", "quadrupole_coupling_size_MHz": 123, "highest_NQR_line_MHz": 61.6}, "Ir2": {"Vzz_1e21_V_per_m2": -2.67, "asymmetry": 0.64, "Vzz_axis": "at right angles to c", "isotope": "191Ir", "quadrupole_coupling_size_MHz": 52.6, "highest_NQR_line_MHz": 28.1}, "Ir3": {"Vzz_1e21_V_per_m2": -6.25, "asymmetry": 0.0, "Vzz_axis": "along c", "isotope": "191Ir", "quadrupole_coupling_size_MHz": 123, "highest_NQR_line_MHz": 61.6}, "Ir4": {"Vzz_1e21_V_per_m2": -5.02, "asymmetry": 0.25, "Vzz_axis": "at right angles to c", "isotope": "191Ir", "quadrupole_coupling_size_MHz": 99.1, "highest_NQR_line_MHz": 50.1}}}, "ground_state": {"method": "r²SCAN", "program": "dft", "energy_above_hull_meV_per_atom": 23, "magnetic_order": "antiferromagnetic"}, "notes_on_the_results": {"notes": ["By Löwdin's projections in the DFT code, Ir1's d orbitals hold 7.96 electrons, and dxy + dx²−y² − (dxz + dyz)/2 − dz² is +0.11, with z along the axis of Vzz; Ir3's d orbitals hold 7.95 electrons, and dxy + dx²−y² − (dxz + dyz)/2 − dz² is +0.10, with z along the axis of Vzz; Ir4's d orbitals hold 7.96 electrons, and dxy + dx²−y² − (dxz + dyz)/2 − dz² is +0.10, with z along the axis of Vzz. These counts move charge from anions to cations, so they compare only between sites with like neighbours, and to about 0.03 electron. A positive imbalance makes Vzz more positive, but uneven p orbitals, which aren't counted, often outweigh it.", "The gradient at Ir1, Ir2, Ir3 and Ir4 is less sure than the known error says.", "At Mn and Fe, a coarser mesh of k-points may change the gradient by up to a quarter, or by 0.04 × 10²¹ V/m² where it is small."]}, "run_times": {"this_property": ["r²SCAN single point with electric field gradients (24 atoms, 576 k-points, spin-polarised): 7.3 min on 16 vCPUs (Intel Xeon).", "r²SCAN single point with electric field gradients on a coarser k-mesh as a check (24 atoms, 324 k-points, spin-polarised): 2.9 min on 16 vCPUs (Intel Xeon).", "r²SCAN single point (24 atoms, 324 k-points, spin-polarised): 66 s on 16 vCPUs (AMD EPYC).", "Together these used 3.0 vCPU-hours."]}}